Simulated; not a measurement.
{"compound": "Hf(C6H6NO)2(OiPr)2", "formula": "C18H26HfN2O4", "g_per_mol": 512.9, "ligands_with_charges_guessed_from_their_bond_lengths": {"C6H6NO": "Cc1cccc([O-])n1, bound by 1 N and 1 O in the start", "OiPr": "CC(C)[O-], bound by 1 O in the start"}, "crystal": "This packing is hypothetical. The start is the measured structure of Ti(C6H6NO)2(OiPr)2 (at 100 K, Gilmour et al., 2015, doi:10.1039/c5dt01162k; COD 7035132), with its Ti replaced by Hf. A real crystal of the compound, if there is one, may pack or join in another way, which would probably make it less volatile. As it's used here, it's in P2_1/c and is made of molecules, with 8 C18H26HfN2O4 in a primitive cell.", "method": "Plane-wave PAW DFT in VASP 6.6.1, at 520 eV, without spin–orbit coupling. rev-vdW-DF2 relaxed the crystal, with its cell and in its starting symmetry unless a mode at Γ proved clearly unstable, and the free molecule. r²SCAN-D4, r²SCAN+rVV10 and, in all but the dearest crystals, PBE0-D4 are single points on those structures. The compound is taken to stay this crystal and to evaporate whole: melting, other crystal forms, the loss of a ligand and decomposition weren't calculated, so a value doesn't show that it can be sublimed. Each molecule is in a cube that keeps it over 9 Å from its images, with a dipole correction. The crystal's k-mesh is 2×2×1 for its energies, in a primitive cell of 11.7×13.4×26.6 Å, and repeats over at least 10.5 Å for its relaxation. PBE0's exact exchange is cut off at 7 Å in both phases. No larger or smaller molecule was tried in the vapour. Its vibrations weren't calculated, so it has no vapour pressure, and the crystal's stability is untested.", "known_errors": ["In a check against measurements, rev-vdW-DF2 met our marks for enthalpies and temperatures, but missed our mark for changes between like compounds. They're mostly halides, carbonyls, cyclopentadienyls and β-diketonates, with no amide or alkoxide. Some vibrations, single points and gases' shapes were redone after its first scores.", "On 69 measured crystals the enthalpy's mean error was 13% in rev-vdW-DF2, 13% in r²SCAN-D4, 19% in r²SCAN+rVV10 and 11% in PBE0-D4, with biases of +8%, +3%, +17% and +3%. Part of that is the measurements', as two of one compound differ by 13% on average, in the 39 that have several. In rev-vdW-DF2 the change between 92 like pairs was off by 14 kJ/mol (81% of its mean size), with the right sign in 40 of the 53 changes of 10 kJ/mol or more.", "On 29, the kelvins at which a measured pressure is reached were off by 8%, 12%, 8% and 12%, in that order of methods, and the pressures by a mean 1.0, 1.6, 1.0 and 1.7 powers of ten. For the 16 metal-organics, hypothetical packings included, log10 of the calculated pressure over the measured one averaged +1.2, +1.9, +0.1 and +2.4, and 9 M(acac)3's entropies of sublimation were 12 to 20% too high, which r²SCAN+rVV10's high enthalpies offset.", "Hypothetical packings were off by 24% in 25 enthalpies and 15% in 6 temperatures, in rev-vdW-DF2. The worst temperature, ZrBr4's, was off by -44%.", "A second DFT program, our DFT code, repeated 44 early crystals' static energies on the same structures. It differed by a mean 1.5% in r²SCAN+rVV10, but was always lower in rev-vdW-DF2: by 4 to 7% for compounds with carbon, and by up to 18% for halides.", "In small crystals, 680 eV (six tested) or finer grids (five) moved the static energies by 0.6% at most. Another 3 Å on the least vacuum and the mesh's least repeat (eleven) moved them by up to 0.3%, or 2% in SbI3. A larger cell for the vibrations moved six crystals' entropies by up to 1.6%, and their lowest optical modes by up to 7%, but in 39 whose first cell had forces of over 0.04 eV/Å it moved the entropy by up to 6%, and in 17 of those a low mode by 10 to 58%. ", "For a random 30 early molecules of over 35 atoms, a longer search of the gas's shapes, from another seed, gained at most 0.6 kJ/mol (0.3% of the static energy). "], "spin": {"net_unpaired_electrons": "0", "about": "No other spin of the crystal's own molecule was calculated."}, "sublimation": [{"change": "Hf(C6H6NO)2(OiPr)2, crystal → Hf(C6H6NO)2(OiPr)2, gas", "static_energy_kJ_per_mol": {"rev-vdW-DF2": 133.8, "r²SCAN-D4": 122.1, "r²SCAN+rVV10": 139.7, "PBE0-D4": 120.1, "range": "19.6 kJ/mol, 15% of their mean size"}, "enthalpy_at_298_K_kJ_per_mol_guessed_as_2RT_less": {"rev-vdW-DF2": 128.8, "r²SCAN-D4": 117.2, "r²SCAN+rVV10": 134.8, "PBE0-D4": 115.1, "range": "19.7 kJ/mol, 16% of their mean size"}}], "parts_of_the_first_static_energy_kJ_per_mol": {"parting_the_rigid_molecules_in_rev-vdW-DF2": 144.7, "their_relaxing_in_the_gas_in_rev-vdW-DF2": -10.9, "the_D4_term_of_r²SCAN-D4": 77.1, "the_D4_term_of_PBE0-D4": 126.1}, "in_rev-vdW-DF2": {"mean_bonds_Å": {"relaxed_crystal": {"Hf–O": 2.025, "Hf–N": 2.333}, "gas": {"Hf–O": 2.021, "Hf–N": 2.347}}, "crystal": {"density_g_per_cm3": 1.681, "short_contacts_between_molecules_Å": {"O···H": 2.18, "C···C": 3.26, "C···H": 2.7, "Hf···C": 4.18}, "space_group": "P2_1/c", "hall_symbol": "-P 2ybc", "cell_Å_and_degrees": [11.691, 13.371, 26.593, 90.0, 102.875, 90.0], "fractional_sites": "Hf 0.7187 0.2942 0.0289; Hf 0.7469 0.8211 0.2324; O 0.7459 0.1674 0.9981; O 0.5756 0.2679 0.0510; O 0.8612 0.2706 0.0933; O 0.6429 0.3961 0.9696; O 0.8888 0.7980 0.2085; O 0.7547 0.7231 0.2859; O 0.7968 0.9588 0.2705; O 0.6187 0.7588 0.1716; N 0.7730 0.4194 0.0901; N 0.8373 0.3760 0.9816; N 0.6062 0.9197 0.2582; N 0.6711 0.9156 0.1584; C 0.8209 0.5423 0.1560; C 0.9521 0.4522 0.9288; C 0.9092 0.4794 0.1836; C 0.8523 0.5019 0.9012; C 0.7529 0.5103 0.1087; C 0.9424 0.3892 0.9695; C 0.9278 0.3853 0.1649; C 0.7441 0.4883 0.9137; C 0.6577 0.5728 0.0766; C 0.0451 0.3324 0.0001; C 0.8387 0.0074 0.0204; C 0.8100 0.0799 0.9303; C 0.3696 0.2289 0.0356; C 0.4856 0.2872 0.1232; C 0.8340 0.1021 0.9880; C 0.4689 0.2950 0.0647; C 0.8567 0.3572 0.1172; C 0.7392 0.4222 0.9541; C 0.4638 0.0262 0.2813; C 0.5861 0.0124 0.0847; C 0.5504 0.0991 0.2977; C 0.5126 0.9318 0.0654; C 0.4937 0.9368 0.2607; C 0.6655 0.0024 0.1322; C 0.6652 0.0823 0.2938; C 0.5183 0.8424 0.0927; C 0.4059 0.8565 0.2406; C 0.7456 0.0849 0.1568; C 0.0834 0.7584 0.1987; C 0.9216 0.8039 0.1220; C 0.8475 0.5644 0.3091; C 0.8372 0.6959 0.3760; C 0.9734 0.8211 0.1794; C 0.7752 0.6489 0.3249; C 0.6911 0.9893 0.2747; C 0.6005 0.8373 0.1399; H 0.8062 0.6163 0.1707; H 0.0371 0.4625 0.9190; H 0.9650 0.5049 0.2199; H 0.8599 0.5507 0.8690; H 0.9948 0.3344 0.1857; H 0.6640 0.5241 0.8925; H 0.6727 0.5825 0.0374; H 0.6527 0.6464 0.0943; H 0.5712 0.5364 0.0719; H 0.0328 0.3159 0.0391; H 0.1270 0.3748 0.0030; H 0.0554 0.2606 0.9811; H 0.8598 0.0262 0.0618; H 0.9063 0.9557 0.0128; H 0.7534 0.9685 0.0114; H 0.7272 0.0380 0.9178; H 0.8820 0.0351 0.9213; H 0.8026 0.1502 0.9081; H 0.3663 0.2307 0.9939; H 0.2845 0.2547 0.0420; H 0.3828 0.1508 0.0490; H 0.5047 0.2091 0.1357; H 0.4063 0.3111 0.1359; H 0.5594 0.3346 0.1425; H 0.9200 0.1406 0.9994; H 0.4494 0.3740 0.0529; H 0.3738 0.0395 0.2848; H 0.5824 0.0827 0.0636; H 0.5254 0.1686 0.3139; H 0.4489 0.9382 0.0286; H 0.7351 0.1367 0.3065; H 0.4621 0.7785 0.0788; H 0.3921 0.8507 0.1982; H 0.3210 0.8725 0.2501; H 0.4377 0.7832 0.2567; H 0.7091 0.1226 0.1868; H 0.7582 0.1414 0.1286; H 0.8316 0.0545 0.1764; H 0.1187 0.7706 0.2403; H 0.1517 0.7786 0.1778; H 0.0629 0.6782 0.1924; H 0.8997 0.7242 0.1148; H 0.9857 0.8252 0.0991; H 0.8416 0.8487 0.1088; H 0.8032 0.5325 0.2717; H 0.8615 0.5042 0.3381; H 0.9339 0.5935 0.3057; H 0.9276 0.7177 0.3748; H 0.8418 0.6427 0.4081; H 0.7894 0.7627 0.3841; H 0.9963 0.9013 0.1855; H 0.6886 0.6192 0.3284"}, "gas": {"Hf(C6H6NO)2(OiPr)2": {"search": "The learned potential OrbMol-v2 relaxed 32 shaken starts, with any groups turned, and no other isomer tried. DFT relaxed the shape that it has in the crystal's start, and the potential's lowest. The second ended lower, by 0.7 kJ/mol.", "ligand_atoms_at_bonding_distance": "Hf has 2 N and 4 O", "dipole_D": 3.14, "structure_Å": "Hf 0.610 0.257 0.053; O 1.980 -0.444 1.198; O 1.456 1.581 -1.046; O 0.401 -1.401 -1.260; O -0.524 1.508 1.337; N -1.217 0.133 -1.408; N -1.079 -0.656 1.411; C -3.047 -0.013 -2.911; C -2.798 -1.534 2.792; C -2.540 -1.227 -3.398; C -3.046 -0.246 3.289; C -2.358 0.654 -1.899; C -1.797 -1.713 1.838; C -1.370 -1.767 -2.884; C -2.312 0.842 2.841; C -2.829 1.942 -1.295; C -1.473 -3.044 1.229; C 2.035 -1.295 3.443; C 3.148 -2.517 1.520; C 3.424 2.170 -2.287; C 1.104 2.381 -3.284; C 2.777 -1.162 2.116; C 1.954 2.476 -2.019; C -0.717 -1.045 -1.868; C -1.312 0.597 1.881; H -3.967 0.412 -3.313; H -3.376 -2.390 3.141; H -3.075 -1.754 -4.192; H -3.829 -0.099 4.037; H -0.947 -2.706 -3.239; H -2.477 1.856 3.205; H -3.156 1.779 -0.255; H -3.668 2.366 -1.862; H -2.008 2.674 -1.254; H -1.743 -3.052 0.160; H -2.012 -3.856 1.733; H -0.391 -3.239 1.279; H 1.758 -0.303 3.830; H 2.662 -1.801 4.194; H 1.113 -1.883 3.305; H 2.238 -3.115 1.346; H 3.810 -3.076 2.199; H 3.660 -2.386 0.556; H 4.004 2.226 -1.354; H 3.849 2.885 -3.008; H 3.526 1.153 -2.699; H 1.162 1.362 -3.700; H 1.456 3.092 -4.048; H 0.050 2.603 -3.060; H 3.706 -0.579 2.283; H 1.870 3.502 -1.606"}}}, "run_times": ["r²SCAN single point on a molecule, to choose its spin, in VASP (51 atoms): 106 s on 16 vCPUs (AMD EPYC).", "rev-vdW-DF2 relaxation of a crystal and its cell in VASP, 2 runs (408 atoms): 6,712 to 11,016 s each on 32 vCPUs (AMD EPYC, Intel Xeon).", "single points on a crystal, up to r²SCAN+rVV10, in VASP (408 atoms): 4,098 s on 32 vCPUs (AMD EPYC).", "single points on a crystal, up to PBE0, in VASP (408 atoms): 34,967 s on 32 vCPUs (Intel Xeon).", "rev-vdW-DF2 single point on a molecule in its crystal's shape, in VASP, 2 runs (51 atoms): 203 to 214 s each on 16 vCPUs (AMD EPYC, Intel Xeon).", "a search of a molecule's shapes, with the learned potential OrbMol-v2 (51 atoms): 276 s on 8 vCPUs (AMD EPYC).", "rev-vdW-DF2 relaxation of a molecule in VASP, 2 runs (51 atoms): 1,549 to 2,280 s each on 16 vCPUs (AMD EPYC).", "single points on a molecule, up to r²SCAN+rVV10, in VASP (51 atoms): 673 s on 16 vCPUs (AMD EPYC).", "single points on a molecule, up to PBE0, in VASP (51 atoms): 1,086 s on 16 vCPUs (Intel Xeon)."]}